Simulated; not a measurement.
{"series": "GaN with 8 X on cation sites, in a cell of 48 formula units, as a film at +2% strain", "what_changes": "the element X", "about": "These values are gathered from the members' own records, and the series may have further members that aren't given here. A pair of members is compared in the methods that have both. The methods disagree on it if two put it in opposite orders, each by more than any stated margin, and it's otherwise too close to tell if one is within that margin. Signs are counted likewise. A percentage is null where the mean size is within the margin. Agreement between methods doesn't show that they're right.", "quantities": [{"quantity": "the wurtzite phase's gap, in eV", "methods_and_checks": ["DFT, from structures that the learned potential PET-MAD proposed. Each semilocal functional has its own relaxations, and any other method is a single point on those of r²SCAN+rVV10. A film is a bulk cell, strained from its own composition's stress-free wurtzite phase. The gap counts a defect's level. The nearest checks against measurements follow. The HSE06 gap, against AlScN, AlBN, AlYN and ZnMgO films: 12% off on 13 values (mark 10%); the changes are 39% off; 7 of 8 go the right way. This missed our marks."], "members": [{"member": "Sc", "r²SCAN+rVV10": 2.4, "r²SCAN": 2.41, "PBEsol": 1.96, "LDA": 2.18, "HSE06": 3.24}, {"member": "B", "r²SCAN+rVV10": 2.18, "r²SCAN": 2.14, "PBEsol": 1.75, "LDA": 2.02, "HSE06": 3.07}, {"member": "Y", "r²SCAN+rVV10": 2.04, "r²SCAN": 2.04, "PBEsol": 1.61, "LDA": 1.81, "HSE06": 2.86}, {"member": "Gd", "r²SCAN+rVV10": 1.99, "r²SCAN": 1.99, "PBEsol": 1.57, "LDA": 1.77, "HSE06": 2.81}, {"member": "La", "r²SCAN+rVV10": 1.6, "r²SCAN": 1.61, "PBEsol": 1.2, "LDA": 1.33, "HSE06": 2.47}, {"member": "Lu", "r²SCAN+rVV10": 2.1, "r²SCAN": 2.1, "PBEsol": 1.67, "LDA": 1.89, "HSE06": 2.94}, {"member": "In", "r²SCAN+rVV10": 1.6, "r²SCAN": 1.59, "PBEsol": 1.18, "LDA": 1.39, "HSE06": 2.44}], "agreement": {"margin": 0.03, "all methods": {"on_each_member's_sign": {"agree": 7, "disagree": 0}, "on_each_pair's_order": {"agree": 20, "disagree": 0, "too_close_to_tell": 1}}, "r²SCAN against r²SCAN+rVV10": {"on_each_member's_sign": {"agree": 7, "disagree": 0}, "on_each_pair's_order": {"agree": 20, "disagree": 0, "too_close_to_tell": 1}, "mean_difference": -0.00429, "mean_absolute_difference_as_percent_of_the_mean_size": 0.5, "mean_absolute_difference_in_changes_between_members_as_percent_of_their_mean_size": 5.2}, "PBEsol against r²SCAN+rVV10": {"on_each_member's_sign": {"agree": 7, "disagree": 0}, "on_each_pair's_order": {"agree": 20, "disagree": 0, "too_close_to_tell": 1}, "mean_difference": -0.424, "mean_absolute_difference_as_percent_of_the_mean_size": 21.4, "mean_absolute_difference_in_changes_between_members_as_percent_of_their_mean_size": 4.1}, "LDA against r²SCAN+rVV10": {"on_each_member's_sign": {"agree": 7, "disagree": 0}, "on_each_pair's_order": {"agree": 20, "disagree": 0, "too_close_to_tell": 1}, "mean_difference": -0.217, "mean_absolute_difference_as_percent_of_the_mean_size": 10.9, "mean_absolute_difference_in_changes_between_members_as_percent_of_their_mean_size": 10.4}, "HSE06 against r²SCAN+rVV10": {"on_each_member's_sign": {"agree": 7, "disagree": 0}, "on_each_pair's_order": {"agree": 20, "disagree": 0, "too_close_to_tell": 1}, "mean_difference": 0.846, "mean_absolute_difference_as_percent_of_the_mean_size": 42.6, "mean_absolute_difference_in_changes_between_members_as_percent_of_their_mean_size": 8.4}}}, {"quantity": "the barrier to uniform reversal by the layered hexagonal structure, in meV per formula unit", "methods_and_checks": ["DFT, from structures that the learned potential PET-MAD proposed. Each semilocal functional has its own relaxations, and any other method is a single point on those of r²SCAN+rVV10. A film is a bulk cell, strained from its own composition's stress-free wurtzite phase. A barrier is its top over the starting state, so it leaves out the larger climb from any lower structure on the way. Barriers have no measured values. The nearest checks against measurements follow, for r²SCAN+rVV10. The steepest slope of a uniform reversal's energy against its polarisation, in stress-free cells, against alloy films' coercive fields: 4.0 times as large on 9 values (mark 50%). This missed our marks. In clamped AlScN it's 6 times. Films switch by nuclei and moving walls. That slope's relative changes, against those of coercive fields: the changes are 39% off; 12 of 14 go the right way. This met our marks."], "members": [{"member": "Sc", "r²SCAN+rVV10": 346.0, "r²SCAN": 350.0, "PBEsol": 325.6, "LDA": 337.2, "HSE06": 355.8}, {"member": "B", "r²SCAN+rVV10": 382.1, "r²SCAN": 371.2, "PBEsol": 377.9, "LDA": 393.3, "HSE06": 376.4}, {"member": "Y", "r²SCAN+rVV10": 361.0, "r²SCAN": 361.8, "PBEsol": 336.3, "LDA": 351.6, "HSE06": 365.7}, {"member": "Gd", "r²SCAN+rVV10": 376.3, "r²SCAN": 375.8, "PBEsol": 350.7, "LDA": 367.0, "HSE06": 382.9}, {"member": "La", "r²SCAN+rVV10": 392.7, "r²SCAN": 385.9, "PBEsol": 367.1, "LDA": 387.0, "HSE06": 393.7}, {"member": "Lu", "r²SCAN+rVV10": 359.1, "r²SCAN": 362.1, "PBEsol": 338.2, "LDA": 352.1, "HSE06": 373.3}, {"member": "In", "r²SCAN+rVV10": 457.1, "r²SCAN": 456.0, "PBEsol": 438.1, "LDA": 458.4, "HSE06": 463.5}], "agreement": {"margin": 2.0, "all methods": {"on_each_member's_sign": {"agree": 7, "disagree": 0}, "on_each_pair's_order": {"agree": 18, "disagree": 2, "too_close_to_tell": 1}}, "r²SCAN against r²SCAN+rVV10": {"on_each_member's_sign": {"agree": 7, "disagree": 0}, "on_each_pair's_order": {"agree": 19, "disagree": 1, "too_close_to_tell": 1}, "mean_difference": -1.64, "mean_absolute_difference_as_percent_of_the_mean_size": 1.0, "mean_absolute_difference_in_changes_between_members_as_percent_of_their_mean_size": 15.7}, "PBEsol against r²SCAN+rVV10": {"on_each_member's_sign": {"agree": 7, "disagree": 0}, "on_each_pair's_order": {"agree": 19, "disagree": 1, "too_close_to_tell": 1}, "mean_difference": -20.1, "mean_absolute_difference_as_percent_of_the_mean_size": 5.2, "mean_absolute_difference_in_changes_between_members_as_percent_of_their_mean_size": 19.4}, "LDA against r²SCAN+rVV10": {"on_each_member's_sign": {"agree": 7, "disagree": 0}, "on_each_pair's_order": {"agree": 19, "disagree": 1, "too_close_to_tell": 1}, "mean_difference": -3.96, "mean_absolute_difference_as_percent_of_the_mean_size": 2.0, "mean_absolute_difference_in_changes_between_members_as_percent_of_their_mean_size": 20.4}, "HSE06 against r²SCAN+rVV10": {"on_each_member's_sign": {"agree": 7, "disagree": 0}, "on_each_pair's_order": {"agree": 19, "disagree": 1, "too_close_to_tell": 1}, "mean_difference": 5.29, "mean_absolute_difference_as_percent_of_the_mean_size": 1.8, "mean_absolute_difference_in_changes_between_members_as_percent_of_their_mean_size": 18.8}}}, {"quantity": "the barrier on the lowest free path found, in meV per formula unit", "methods_and_checks": ["DFT, from structures that the learned potential PET-MAD proposed. Each semilocal functional has its own relaxations, and any other method is a single point on those of r²SCAN+rVV10. A film is a bulk cell, strained from its own composition's stress-free wurtzite phase. A barrier is its top over the starting state, so it leaves out the larger climb from any lower structure on the way. On a free path the rows of atoms needn't reverse in step, so its barrier depends on the cell's size. The main method is r²SCAN+rVV10. The other methods have only the saddle that is highest in the main one. Barriers have no measured values. The nearest checks against measurements follow, for r²SCAN+rVV10. The steepest slope of a uniform reversal's energy against its polarisation, in stress-free cells, against alloy films' coercive fields: 4.0 times as large on 9 values (mark 50%). This missed our marks. In clamped AlScN it's 6 times. Films switch by nuclei and moving walls. That slope's relative changes, against those of coercive fields: the changes are 39% off; 12 of 14 go the right way. This met our marks."], "members": [{"member": "Sc", "r²SCAN+rVV10": 91.8, "r²SCAN": 87.8, "PBEsol": 85.8, "LDA": 90.8, "HSE06": 87.0}, {"member": "B", "r²SCAN+rVV10": 104.2, "r²SCAN": 100.9, "PBEsol": 95.2, "LDA": 100.7, "HSE06": 97.0}, {"member": "Y", "r²SCAN+rVV10": 80.9, "r²SCAN": 77.0, "PBEsol": 76.6, "LDA": 81.3, "HSE06": 76.3}, {"member": "Gd", "r²SCAN+rVV10": 80.8, "r²SCAN": 76.7, "PBEsol": 76.4, "LDA": 81.3, "HSE06": 75.7}, {"member": "La", "r²SCAN+rVV10": 63.3, "r²SCAN": 56.9, "PBEsol": 60.4, "LDA": 65.1, "HSE06": 55.6}, {"member": "Lu", "r²SCAN+rVV10": 87.0, "r²SCAN": 83.0, "PBEsol": 81.5, "LDA": 86.7, "HSE06": 81.8}, {"member": "In", "r²SCAN+rVV10": 107.0, "r²SCAN": 101.6, "PBEsol": 100.1, "LDA": 107.0, "HSE06": 100.3}], "agreement": {"margin": 2.0, "all methods": {"on_each_member's_sign": {"agree": 7, "disagree": 0}, "on_each_pair's_order": {"agree": 19, "disagree": 0, "too_close_to_tell": 2}}, "r²SCAN against r²SCAN+rVV10": {"on_each_member's_sign": {"agree": 7, "disagree": 0}, "on_each_pair's_order": {"agree": 19, "disagree": 0, "too_close_to_tell": 2}, "mean_difference": -4.44, "mean_absolute_difference_as_percent_of_the_mean_size": 5.1, "mean_absolute_difference_in_changes_between_members_as_percent_of_their_mean_size": 6.6}, "PBEsol against r²SCAN+rVV10": {"on_each_member's_sign": {"agree": 7, "disagree": 0}, "on_each_pair's_order": {"agree": 20, "disagree": 0, "too_close_to_tell": 1}, "mean_difference": -5.57, "mean_absolute_difference_as_percent_of_the_mean_size": 6.3, "mean_absolute_difference_in_changes_between_members_as_percent_of_their_mean_size": 13.3}, "LDA against r²SCAN+rVV10": {"on_each_member's_sign": {"agree": 7, "disagree": 0}, "on_each_pair's_order": {"agree": 20, "disagree": 0, "too_close_to_tell": 1}, "mean_difference": -0.3, "mean_absolute_difference_as_percent_of_the_mean_size": 1.2, "mean_absolute_difference_in_changes_between_members_as_percent_of_their_mean_size": 10.4}, "HSE06 against r²SCAN+rVV10": {"on_each_member's_sign": {"agree": 7, "disagree": 0}, "on_each_pair's_order": {"agree": 20, "disagree": 0, "too_close_to_tell": 1}, "mean_difference": -5.9, "mean_absolute_difference_as_percent_of_the_mean_size": 6.7, "mean_absolute_difference_in_changes_between_members_as_percent_of_their_mean_size": 8.3}}}, {"quantity": "the polarisation that reverses by the layered hexagonal structure, in μC/cm²", "methods_and_checks": ["DFT, from structures that the learned potential PET-MAD proposed. Each semilocal functional has its own relaxations, and any other method is a single point on those of r²SCAN+rVV10. A film is a bulk cell, strained from its own composition's stress-free wurtzite phase. The nearest checks against measurements follow, for r²SCAN+rVV10. The polarisation, against the remanent one of AlScN, AlBN, AlYN, AlGdN, GaScN and ZnMgO films: 7% off on 15 values (mark 10%); the changes are 37% off; 6 of 6 go the right way. This met our marks."], "members": [{"member": "Sc", "r²SCAN+rVV10": 117.4, "r²SCAN": 117.3, "PBEsol": 117.5, "LDA": 119.5}, {"member": "B", "r²SCAN+rVV10": 137.9, "r²SCAN": 137.5, "PBEsol": 137.5, "LDA": 139.7}, {"member": "Y", "r²SCAN+rVV10": 111.5, "r²SCAN": 111.3, "PBEsol": 111.3, "LDA": 113.2}, {"member": "Gd", "r²SCAN+rVV10": 112.1, "r²SCAN": 111.9, "PBEsol": 111.9, "LDA": 113.8}, {"member": "La", "r²SCAN+rVV10": 112.5, "r²SCAN": 112.0, "PBEsol": 111.6, "LDA": 113.8}, {"member": "Lu", "r²SCAN+rVV10": 114.3, "r²SCAN": 114.2, "PBEsol": 114.3, "LDA": 116.4}, {"member": "In", "r²SCAN+rVV10": 121.2, "r²SCAN": 120.8, "PBEsol": 121.1, "LDA": 123.5}], "agreement": {"margin": 0.3, "all methods": {"on_each_member's_sign": {"agree": 7, "disagree": 0}, "on_each_pair's_order": {"agree": 19, "disagree": 0, "too_close_to_tell": 2}}, "r²SCAN against r²SCAN+rVV10": {"on_each_member's_sign": {"agree": 7, "disagree": 0}, "on_each_pair's_order": {"agree": 20, "disagree": 0, "too_close_to_tell": 1}, "mean_difference": -0.271, "mean_absolute_difference_as_percent_of_the_mean_size": 0.2, "mean_absolute_difference_in_changes_between_members_as_percent_of_their_mean_size": 2.0}, "PBEsol against r²SCAN+rVV10": {"on_each_member's_sign": {"agree": 7, "disagree": 0}, "on_each_pair's_order": {"agree": 19, "disagree": 0, "too_close_to_tell": 2}, "mean_difference": -0.243, "mean_absolute_difference_as_percent_of_the_mean_size": 0.2, "mean_absolute_difference_in_changes_between_members_as_percent_of_their_mean_size": 3.8}, "LDA against r²SCAN+rVV10": {"on_each_member's_sign": {"agree": 7, "disagree": 0}, "on_each_pair's_order": {"agree": 20, "disagree": 0, "too_close_to_tell": 1}, "mean_difference": 1.86, "mean_absolute_difference_as_percent_of_the_mean_size": 1.6, "mean_absolute_difference_in_changes_between_members_as_percent_of_their_mean_size": 4.1}}}]}